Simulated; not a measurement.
{"formula": "SrCN2", "space_group": "R-3m", "property": "point defect", "of": {"defect": "N vacancy"}, "method": {"name": "DD-RSH-CAM supercell at one k-point, with the atoms held where r²SCAN left them after a search in PBEsol, and corrected for its size", "program": "VASP 6.6.1, with our DFT code for the band gap and the permittivities, and pydefect 0.10.1 for the correction", "known_error": "Seven anion vacancies' levels were 0.2 eV from measured ones on average."}, "notes": ["Charges from +3 to −1 were calculated, in a supercell of 48 atoms whose images lie 9.7 Å apart. There, at one mean-value k-point, away from Γ, VASP relaxed nine defect structures with PBEsol, and then, with r²SCAN, the best at each charge that the defect held. A relaxation stops, often at its first step in the second functional, once it is predicted to gain under 4 meV more in the first or 8 meV in the second, and that gain is counted. One that runs out of steps may have up to 50 meV left. The size correction (after Kumagai and Oba) uses a static permittivity of 6.2 to 9.5 by axis.", "Each charge's spin was chosen in PBEsol, at a k-point that splits degenerate levels, so a higher one may be the true one.", "The remaining notes are on the crystal's structure and ground state.", "The gap in r²SCAN is typically 20 to 30% too narrow, by our tests."], "caution": "Some of these results are doubtful; see the notes after them.", "values": {"host_band_gap_eV": 5.98, "stable_charges": [1, 0, -1], "transition_levels": [{"charges": "+1/0", "above_valence_band_eV": 4.98, "below_conduction_band_eV": 0.99}, {"charges": "0/-1", "above_valence_band_eV": 5.68, "below_conduction_band_eV": 0.29}]}, "structure": {"cell": {"a": 3.973, "c": 15.095}, "sites": [["Sr", "3a", 0, 0, 0], ["C", "3b", 0, 0, 0.5], ["N", "6c", 0, 0, 0.4185]], "relaxed_in": "r²SCAN", "starting_structure": "a measured one from the Crystallography Open Database"}, "ground_state": {"method": "r²SCAN", "program": "our DFT code", "energy_above_hull_meV_per_atom": 0, "magnetic_order": "none"}, "notes_on_the_results": {"notes": ["VASP then ran DD-RSH-CAM on three of the defect's structures and on the perfect cell, with the atoms held. Those are the states that were stable in r²SCAN or might become so, and the hybrid hasn't tested any other charge. The valence-band top is the perfect cell's highest level, moved by r²SCAN's step from its k-point to the true top, and the gap of 6.0 eV is DD-RSH-CAM's by our DFT code. DD-RSH-CAM's share of exact exchange falls from 100% at short range to 33% at long range, which is the inverse of the crystal's electronic permittivity, and is half way between at 0.4 Å.", "As the Fermi level rises through the gap, the defect's charge goes from +1 to 0, then −1. (+1/0) lies 4.98 eV above the valence-band top and 0.99 eV below the conduction-band bottom. (0/−1) lies 5.68 eV above the valence-band top and 0.29 eV below the conduction-band bottom.", "Counting from the valence-band top, the study from r²SCAN's energies, in HSE06's gap of 4.4 eV, has (+1/0) at 3.57 eV; (0/−1) at 4.26 eV. That puts (+1/0) 0.81 eV and (0/−1) 0.12 eV below HSE06's conduction-band bottom.", "At a charge of +1, its nearest C (at first 1.23 Å away) moves about 0.4 Å inwards. At a charge of 0, with one unpaired electron and 71% of the atoms' spin on one N and one C, its nearest C (at first 1.23 Å away) moves about 0.2 Å inwards. At a charge of −1, with two unpaired electrons and 66% of the atoms' spin on one N and one C, its nearest C (at first 1.23 Å away) moves about 0.15 Å inwards.", "At a charge of +1, DD-RSH-CAM leaves a force of 1.6 eV/Å, net of any in the perfect cell, on an atom, so that state might gain up to some tenths of an eV by relaxing.", "Another form of this crystal is 1 meV per atom lower, so this one may be unstable to a distortion that this supercell can't hold."]}, "run_times": {"this_property": ["Our DFT code, r²SCAN DFPT permittivity and Born charges with their ground state (4 atoms, 196 k-points, further k-points of its own for the field's response): 9 s on 4 vCPUs (AMD EPYC).", "Our DFT code, RPA@r²SCAN dielectric matrix at one q-point with its ground state (4 atoms, 2×2×2 k-mesh, 617 empty bands, 150 eV screening cutoff): 5 s on 4 vCPUs (AMD EPYC).", "Our DFT code, DD-RSH-CAM single point (4 atoms, 108 k-points): 7 s on 16 vCPUs (AMD EPYC).", "Our DFT code, DD-RSH-CAM's screened stand-in single point with band energies (4 atoms, 108 k-points, bands at 2 k-points): 13 s on 16 vCPUs (AMD EPYC).", "Our DFT code, r²SCAN single point (4 atoms, 196 k-points): 4 s on 4 vCPUs (AMD EPYC).", "Our DFT code, HSE06 single point with band energies (4 atoms, 108 k-points, bands at 2 k-points): 7 s on 16 vCPUs (AMD EPYC).", "Our DFT code, r²SCAN single point with band energies (4 atoms, 320 k-points, bands at 4 k-points): 6 s on 4 vCPUs (AMD EPYC).", "Our DFT code, r²SCAN DFPT Γ-point phonons, permittivity and Born charges with their ground state (4 atoms, 196 k-points, further k-points of its own for the field's response): 16 s on 4 vCPUs (AMD EPYC).", "pydefect, finite-size charge corrections, 10 runs: 2 to 5 s each on 4 vCPUs, summing to 25 s.", "Its runs, timed or not, include those on the perfect crystal, and the semilocal search for the defect's structures."]}}